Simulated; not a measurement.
{"formula": "RbZn2NpCl8", "space_group": "R-3", "property": "refractive index and optical absorption", "method": {"name": "r²SCAN+rVV10 by independent particles, moved to HSE06's gap, without excitons, local fields, phonons or spin–orbit coupling", "program": "dft", "known_error": "We have no test on magnets, and in our tests on 54 other crystals with direct gaps over 1.2 eV, it missed the refractive index measured below the gap by 3% on average."}, "notes": ["Spin–orbit coupling, which is left out, splits a partly filled f shell, and may change the gap and this spectrum markedly.", "The onsets share the error of HSE06's gap. We have no test on such magnets, and in our tests on four magnetic dioxides of actinides HSE06 missed the measured gap by 0.3 eV on average.", "Coordinates of k are in the reciprocal axes of the conventional cell.", "The remaining notes are on the crystal's structure and ground state.", "A partly filled 5f shell has several states in r²SCAN, and a calculation can end in one that is up to 0.1 eV per atom above the lowest, with another gap and another ranking of the magnetic orders.", "The ground state's moments on neptunium are the spins alone, without the orbital moments that spin–orbit coupling brings. The real moments on neptunium, and their order, may be quite different, or they may vanish.", "r²SCAN puts the filled 5f levels of neptunium too high and the empty ones too low, so the real gap may be much wider than r²SCAN's, as it was by 1.5 to 2 eV in our tests of three dioxides.", "r²SCAN+rVV10 can choose the wrong magnetic order, or give one to a crystal that really has none."], "caution": "Some of these results are doubtful; see the notes after them.", "values": {"refractive_index_at_long_wavelengths": 1.72, "electronic_permittivity": 2.95, "refractive_index_at_589_nm": 1.74, "refractive_index_at_589_nm_by_polarisation": {"across c": 1.73, "along c": 1.76}, "birefringence_at_long_wavelengths": 0.029, "birefringence_at_589_nm": 0.033, "abbe_number": 44, "onset_of_direct_absorption_at_1_per_μm_eV": 4.92, "onset_above_band_gap_eV": 1.04, "onset_of_direct_absorption_at_10_per_μm_eV": 5.1, "direct_absorption_at_589_nm_per_μm": 0, "efficiency_of_an_ideal_solar_cell_0.5_μm_thick_by_direct_absorption_percent": 0.0}, "structure": {"cell": {"a": 6.353, "c": 27.84}, "sites": [["Rb", "3a", 0, 0, 0], ["Zn", "6c", 0, 0, 0.2569], ["Np", "3b", 0, 0, 0.5], ["Cl", "6c", 0, 0, 0.3351], ["Cl", "18f", 0.0104, 0.3536, 0.5587]], "relaxed_in": "r²SCAN+rVV10", "starting_structure": "a calculated one from the Alexandria database"}, "ground_state": {"method": "r²SCAN+rVV10", "program": "dft", "energy_above_hull_meV_per_atom": 55, "magnetic_order": "ferromagnetic", "kind_of_order_is_decided_in_this_method": false}, "notes_on_the_results": {"notes": ["Every transition is moved up by 1.95 eV, which makes the least direct gap 3.89 eV, as in HSE06. That is also its band gap, to within 0.02 eV.", "The transition across r²SCAN+rVV10's least direct gap, at the zone-boundary point k = (0, 0.5, 1), is forbidden or nearly so: its Kane energy 2|p|²/m is under 0.01 eV. No transition at that point up to 3.0 eV higher has a mean Kane energy of 1 eV.", "Direct absorption that is under 1 per μm, but can still matter in a thick piece, begins at the least direct gap of 3.89 eV.", "Some polarisation reaches 1 per μm at 4.16 eV, but from 4.19 to 4.91 eV none does, and only at 4.93 eV do they all. By axis, it is first reached at 4.16 eV across c and 4.91 eV along c. In between, the strongest absorption falls back to 0.00 per μm, at 4.52 eV.", "Up to 11 eV, the mean ε₂, smoothed by 0.1 eV, has peaks of 0.90 at 5.5 eV and 3.1 at 9.6 eV.", "The shift exceeds the gap that it corrects, so the strength of the absorption near the edge is uncertain. Where that absorption is strong, the index is uncertain too, even at long wavelengths. In a magnet one shift for all transitions is crude, and those within an ion's own shell, which colour many such crystals, are missing. With Np, spin–orbit coupling could lower the edge by anything from almost nothing to about 1.2 eV, and no value from this spectrum is corrected for that. If p, d or f levels of Np form a band edge, spin–orbit coupling mixes them, which can brighten a weak or forbidden transition, though not one that parity forbids, and can shrink the spread between polarisations. r²SCAN+rVV10 misplaces the f levels of Np, so the transitions from or to them are unreliable.", "A weaker band lies below the main absorption, and the onset at 1 per μm may be either's.", "The remaining notes are on the crystal's structure and ground state.", "The magnetic order is undecided, since the lowest states are too close to rank with confidence."]}, "run_times": {"this_property": ["HSE06 single point with band energies, 2 runs (12 atoms, 25 k-points, bands at 4 k-points, spin-polarised): 2.5 to 2.9 min each on 16 vCPUs (Intel Xeon).", "PBEsol+U single point, 2 runs (12 atoms, 16 k-points, spin-polarised): 7 to 75 s each on 4 vCPUs (Intel Xeon).", "PBEsol+U search for the lowest filling of the orbitals (12 atoms, 16 k-points, spin-polarised, light settings): 31 s on 4 vCPUs (Intel Xeon).", "r²SCAN+rVV10 single point with independent-particle optics, 2 runs (12 atoms, 196 k-points, spin-polarised): 1.8 min (1 k-point for the optics, 34 empty bands) and 9.1 min (71 empty bands, k·p interpolation between the k-points) on 16 vCPUs (Intel Xeon).", "Together these used 4.5 vCPU-hours."]}}